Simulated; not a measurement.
{"formula": "TbHoN2", "space_group": "R-3m", "property": "relaxed structure and formation energy", "method": {"name": "r²SCAN", "program": "our DFT code", "known_error": "On compounds of trivalent lanthanides with 4f in the core in our tests, it missed measured volumes by 1.5% and five formation enthalpies by 0.1 eV per atom on average. Its competing phases and elements may have used any of our builds. Put on one zero, their energies agreed within 0.13 meV per atom in nine of ten, but about one magnetic run in fifty ended in another state."}, "notes": ["A learned potential took the relaxation's first steps, and DFT finished it. No distortion of lower symmetry was looked for, except any that an order of spins or orbitals brings, so the crystal may be unstable against one.", "The hull is built from a list of measured and predicted phases of these elements, in the same method. Most of those were relaxed by a learned potential and then loosely by DFT, which in a few left the potential's cell as it was.", "The formation energy is relative to hcp Tb (taken without spin, though weak 5d moments would lower that metal by about 20 meV per atom in r²SCAN with 4f frozen), hcp Ho (taken without spin, though weak 5d moments would lower that metal by about 20 meV per atom in r²SCAN with 4f frozen) and N₂ molecules.", "Our list of phases has no other structure of this formula, so none was compared.", "Tb and Ho are calculated as trivalent, with their 4f electrons held in the core, so those moments and levels are left out. Their PAW files are pslibrary's, regenerated with an added f projector that was set by agreement with VASP.", "Holding 4f in the core leaves false steps in formation energy from one lanthanide to the next. The energy above the hull mostly cancels these steps. A frozen 4f shell overstates the lanthanides' contraction. In our r²SCAN tests against measured cells, insulators' volumes were typically 2% too large with Pr or Nd and 1 to 2% too small with Dy to Tm, against 0.5% too large with Y, La or Lu."], "caution": "Some of these results are doubtful; see the notes after them.", "structure": {"cell": {"a": 3.457, "c": 16.937}, "sites": [["Tb", "3a", 0, 0, 0], ["Ho", "3b", 0, 0, 0.5], ["N", "6c", 0, 0, 0.2489]], "relaxed_in": "r²SCAN", "before_relaxation": {"source": "a calculated one from the Alexandria database", "space_group": "R-3m", "cell": {"a": 3.474, "c": 17.018}, "sites": [["Tb", "3a", 0, 0, 0], ["Ho", "3b", 0, 0, 0.5], ["N", "6c", 0, 0, 0.249]]}}, "values": {"formation_energy_eV_per_atom": -1.988, "energy_above_hull_meV_per_atom": 3, "band_gap_eV": 0.36, "gap_is_direct": false, "least_direct_gap_eV": 0.72, "density_g_per_cm3": 10.0, "volume_Å3_per_atom": 14.61, "magnetic_order_without_4f_moments": "none", "dimensions_of_bonding": 3, "is_polar": false, "nearest_neighbours_Å": {"Ho–N": 2.43, "Tb–N": 2.45}, "neighbours": {"Tb": "6 N at 2.45 Å, 6 Tb at 3.46 Å and 6 Ho at 3.46 Å [TbN₆ octahedron]", "Ho": "6 N at 2.43 Å, 6 Ho at 3.46 Å and 6 Tb at 3.46 Å [HoN₆ octahedron]", "N": "3 Ho at 2.43 Å and 3 Tb at 2.45 Å"}, "lowest_mixture_of_other_formulas": [{"formula": "HoN", "space_group": "Fm-3m", "share_of_atoms": 0.5, "formation_energy_eV_per_atom": -2.043, "structure_is_from": "the Materials Project"}, {"formula": "TbN", "space_group": "Fm-3m", "share_of_atoms": 0.5, "formation_energy_eV_per_atom": -1.939, "structure_is_from": "the Materials Project"}], "energy_above_that_mixture_meV_per_atom": 3}, "notes_on_the_results": {"notes": ["With a gap as narrow as this crystal's, r²SCAN can put the wrong valley lowest, as it does in Ge.", "Through its 6 N, Tb shares edges with 6 Tb and 6 Ho, and corners with 6 Ho. Through its 6 N, Ho shares edges with 6 Tb and 6 Ho, and corners with 6 Tb.", "No moments survive from a start with parallel spins.", "The band gap is indirect, from Γ to the zone-boundary point k = (0, 0.5, 1). The least direct gap lies at the zone-boundary point k = (0, 0.5, 1). Here k is in the reciprocal axes of the conventional cell.", "In r²SCAN, a gap as narrow as this crystal's is often half the real one, or less."]}, "run_times": {"relaxation_and_ground_state": ["The learned potential PET-OMat, first guess at the structure, which DFT may not use (4 atoms): 8 s on 4 vCPUs (Intel Xeon).", "Our DFT code, r²SCAN single point, 2 runs (4 atoms): 5 s (196 k-points, spin-polarised) and 7 s (864 k-points) on 4 vCPUs (Intel Xeon).", "Our DFT code, r²SCAN relaxation (4 atoms, 338 k-points, 7 steps): 8 s on 4 vCPUs (Intel Xeon).", "Our DFT code, r²SCAN single point with band energies, 2 runs (4 atoms, 392 k-points): 6 s (bands at 8 k-points) and 7 s (bands at 213 k-points) on 4 vCPUs (Intel Xeon).", "Together these used 2.7 vCPU-minutes."]}}